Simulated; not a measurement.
{"material": "amorphous SiO₂/largely crystalline HfO₂ with an oxide layer of 75% B and 25% P", "family": "dipole layers between amorphous silica and largely crystalline hafnia", "design": {"dopant": "P", "codopant": "B", "share": 75}, "added_cations_1e14_per_cm2": {"B": 5.44, "P": 1.81}, "method": "Learned potentials made this structure. NEP89 quenched the two films, and PET-MAD relaxed them, and then, with every mass set to 25 u, melted the middle of the stack at 5000 K, held it at 3200 K for 4.5 ps, cooled it to 1400 K in 9 ps and then to 100 K, and relaxed it. r²SCAN at 500 eV (PAW, Γ point, dipole correction) then relaxed it for up to 12 steps, towards 0.12 eV/Å. Atoms tagged 0 stayed where the potentials put them, and those tagged 2 moved as one body. The undoped stacks' and crystalline oxides' values were calculated beforehand in the DFT code, with the same PAW files. A threshold shift is the vacuum step of a blank, which is the same stack with a layer of HfO₂, less this stack's. In trials with P alone, no chain of bonds joined the silica to the hafnia in 3 of 16 cells. The shift of such a cell is that of two separate faces with the oxide between them, and not of a bonded gate stack.", "check_against_measurements": "This method missed its check: for six elements, differences between mean shifts were 0.32 V off, where 0.25 was allowed and predicting no change gives 0.44. That supports a large change's direction, and not its size. The other quantities are unchecked. No measured shift was compared for B. No measured shift was compared for P.", "limits": "There is no silicon channel, gate metal or fixed charge, and the layer was put at the interface by hand. The potentials have no explicit long-range electrostatics. PET-MAD's energies favour large dipoles more than r²SCAN's do, so it probably exaggerates differences between layers. The slab's free faces can set its gap. The melt's height is fixed by an assumed volume for each oxide, which the added thickness mostly repeats.", "note": "This is one small glass. Its step scatters from glass to glass by 0.6 to 1.2 V, depending on the layer, so only the mean of many is a prediction. A state's shares are as the DFT code divides it among the atoms, and another division would give other shares.", "zero_of_the_shifts": "The blank only adds HfO₂ to HfO₂, which should shift nothing, yet its vacuum step lies 0.26 ± 0.05 V from that of the stack with no layer, for an unknown cause. So the zero of these shifts is unsure by about that much, and those from the blank were mostly more negative than the measured ones.", "threshold_shift_of_all_cells_V": {"mean": -0.31, "standard_error": 0.099, "cells": 124, "mean_from_the_stack_with_no_layer": -0.061}, "r2SCAN": {"vacuum_step_hafnia_less_silica_eV": -0.885, "slab_gap_eV": 4.402, "highest_filled_state_shares": {"O": 0.96, "Si": 0.0, "Hf": 0.04, "B": 0.0, "P": 0.0}, "lowest_empty_state_shares": {"O": 0.44, "Si": 0.0, "Hf": 0.55, "B": 0.0, "P": 0.0}, "threshold_shift_V": -0.122, "largest_force_left_eV_per_angstrom": 0.154, "dopants": {"B": {"effective_coordination_number": 2.92, "oxygen_bond_angstrom": 1.365, "share_of_its_oxygens_on_Si": 0.18, "share_of_its_oxygens_on_Hf": 0.71}, "P": {"effective_coordination_number": 3.97, "oxygen_bond_angstrom": 1.539, "share_of_its_oxygens_on_Si": 0.12, "share_of_its_oxygens_on_Hf": 0.75}}, "Si_O_Si_bridges": 45, "oxygens_on_one_Si": 7, "O_O_bonds": 0}, "structure_from_the_learned_potentials": {"cell_angstrom": [10.5, 10.5, 29.0], "elements": "O Si O Si O O O O O O Si O Si O O O O Si O Si O O O Si O O Si O O O O Si Si Si O O Si O Si O O O O O O O Si Si Si O Si O Si Si O Si O O O O Si O Si Si O O O O O O Si O O Hf O O Hf Hf Hf Hf O Hf O O Hf O Hf Hf Hf Hf O Hf O O O Hf O O Hf Hf O O O O O O O O O O O Hf Hf O O O O O Hf O Hf Hf O Hf Hf O O O Hf O O O O O O O Hf O O O O O O O B O O B B B O O O P B P O O O O B O O O O O", "tags": "0111001110100100101001000110011000001110001100011101000001111011111110112112122221121222211112211221122221221212112122212112111222211211111212111111111111111111111111", "positions_angstrom": [[3.092, 1.121, 7.512], [10.141, 7.893, 11.894], [5.442, 5.893, 9.435], [7.27, 8.337, 11.01], [2.183, 6.984, 5.72], [3.866, 6.94, 7.761], [1.332, 2.028, 9.619], [10.371, 7.138, 10.498], [2.387, 0.905, 11.745], [9.058, 6.115, 8.43], [3.152, 10.35, 10.759], [5.565, 9.463, 7.353], [1.804, 0.98, 8.477], [0.638, 4.834, 9.588], [3.583, 2.873, 5.698], [0.832, 9.074, 6.359], [8.828, 2.128, 10.567], [8.568, 6.41, 6.919], [2.31, 10.199, 9.386], [7.041, 9.083, 7.915], [3.903, 4.361, 7.995], [0.332, 8.34, 15.416], [1.005, 6.893, 8.032], [4.42, 4.039, 6.48], [9.868, 6.897, 6.03], [7.601, 6.757, 10.61], [6.115, 0.966, 10.855], [9.535, 0.22, 5.351], [8.294, 2.97, 7.98], [0.547, 2.626, 12.273], [4.603, 0.526, 10.58], [8.001, 0.454, 5.884], [0.483, 0.132, 6.086], [3.167, 1.306, 5.906], [6.786, 10.088, 5.146], [8.024, 4.979, 6.297], [1.797, 4.906, 10.75], [5.917, 5.328, 11.933], [6.592, 5.502, 10.478], [7.524, 7.674, 7.161], [7.779, 2.079, 5.705], [0.487, 0.898, 7.532], [7.006, 8.889, 9.491], [8.836, 3.813, 12.545], [7.997, 10.326, 7.413], [5.934, 3.531, 6.687], [3.774, 6.914, 6.117], [7.781, 2.71, 9.467], [1.69, 2.242, 11.199], [0.867, 8.883, 12.129], [7.532, 3.424, 6.629], [4.332, 6.558, 13.533], [3.947, 5.738, 8.868], [5.308, 9.598, 5.756], [4.627, 8.132, 5.405], [0.841, 7.464, 6.508], [4.285, 0.281, 5.339], [6.598, 1.58, 9.432], [6.825, 10.124, 11.499], [8.746, 8.756, 11.749], [8.285, 2.344, 12.112], [4.343, 5.45, 5.652], [10.496, 6.252, 9.135], [5.886, 6.494, 13.045], [7.28, 4.143, 10.01], [2.332, 7.648, 16.873], [2.636, 3.561, 11.08], [2.908, 5.908, 10.111], [8.692, 1.159, 13.155], [1.712, 0.873, 5.274], [10.452, 4.046, 12.868], [6.626, 2.092, 11.961], [3.731, 3.058, 21.848], [7.37, 8.849, 18.327], [0.37, 2.75, 16.547], [8.932, 8.305, 23.802], [9.178, 6.522, 19.635], [10.229, 3.053, 23.43], [2.317, 8.306, 22.329], [4.981, 3.054, 23.432], [6.452, 10.054, 22.04], [7.642, 10.035, 13.389], [9.929, 7.101, 13.35], [8.981, 6.553, 21.844], [0.998, 8.454, 18.654], [8.931, 1.307, 23.802], [10.228, 6.553, 23.43], [10.23, 10.053, 23.431], [7.566, 1.304, 22.327], [10.076, 4.544, 16.336], [2.234, 8.676, 20.22], [3.642, 10.001, 19.695], [0.175, 10.389, 19.065], [8.981, 10.053, 21.845], [3.683, 8.307, 23.806], [4.661, 2.854, 19.811], [2.623, 6.11, 15.081], [3.682, 4.81, 23.806], [2.316, 4.807, 22.331], [5.707, 6.187, 19.702], [4.192, 9.692, 15.761], [0.873, 4.804, 23.852], [3.682, 1.307, 23.805], [8.932, 4.806, 23.803], [1.204, 6.556, 22.041], [4.148, 3.04, 17.878], [8.982, 3.054, 21.844], [6.125, 8.303, 23.85], [3.228, 1.371, 20.069], [6.454, 3.053, 22.041], [9.423, 2.18, 18.919], [4.98, 10.053, 23.431], [2.128, 9.478, 15.625], [5.965, 4.578, 18.122], [6.124, 1.304, 23.853], [8.536, 8.731, 14.616], [1.203, 3.054, 22.043], [1.203, 10.056, 22.042], [7.567, 4.804, 22.327], [6.532, 2.301, 19.509], [2.316, 1.305, 22.331], [6.656, 5.553, 16.153], [0.58, 6.838, 19.62], [7.566, 8.304, 22.327], [4.509, 8.184, 17.343], [1.114, 5.661, 16.875], [6.343, 7.963, 12.394], [3.731, 10.055, 21.847], [4.98, 6.553, 23.43], [6.452, 6.554, 22.04], [3.732, 6.557, 21.846], [4.61, 4.733, 20.312], [0.004, 4.347, 14.417], [0.874, 8.304, 23.854], [4.173, 7.14, 18.956], [9.307, 8.101, 18.295], [7.881, 3.582, 18.687], [6.102, 10.475, 14.498], [7.57, 5.026, 20.149], [0.874, 1.303, 23.854], [9.429, 4.977, 18.42], [6.124, 4.803, 23.852], [6.554, 6.976, 17.746], [4.755, 6.794, 15.865], [2.19, 8.891, 12.521], [0.889, 5.181, 12.093], [6.315, 9.194, 16.5], [3.905, 6.476, 14.811], [2.009, 6.406, 16.27], [5.553, 9.852, 15.557], [7.374, 7.836, 20.1], [8.171, 0.12, 18.666], [2.73, 9.668, 17.899], [9.556, 0.734, 18.455], [5.008, 3.86, 17.265], [9.61, 7.644, 14.809], [2.51, 8.95, 13.815], [5.215, 4.154, 15.968], [9.796, 0.684, 16.899], [9.109, 6.495, 15.676], [0.361, 1.447, 16.32], [5.39, 9.482, 18.865], [6.829, 6.111, 14.278], [3.177, 8.952, 11.558], [1.281, 0.718, 15.637], [8.009, 4.049, 16.607]]}, "structure_after_r2SCAN": {"cell_angstrom": [10.5, 10.5, 29.0], "elements": "O Si O Si O O O O O O Si O Si O O O O Si O Si O O O Si O O Si O O O O Si Si Si O O Si O Si O O O O O O O Si Si Si O Si O Si Si O Si O O O O Si O Si Si O O O O O O Si O O Hf O O Hf Hf Hf Hf O Hf O O Hf O Hf Hf Hf Hf O Hf O O O Hf O O Hf Hf O O O O O O O O O O O Hf Hf O O O O O Hf O Hf Hf O Hf Hf O O O Hf O O O O O O O Hf O O O O O O O B O O B B B O O O P B P O O O O B O O O O O", "tags": "0111001110100100101001000110011000001110001100011101000001111011111110112112122221121222211112211221122221221212112122212112111222211211111212111111111111111111111111", "positions_angstrom": [[3.092, 1.121, 7.512], [10.228, 7.864, 11.873], [5.409, 5.886, 9.516], [7.375, 8.399, 11.02], [2.183, 6.984, 5.72], [3.866, 6.94, 7.761], [1.321, 1.997, 9.637], [10.417, 7.091, 10.489], [2.462, 0.867, 11.702], [9.058, 6.115, 8.43], [3.226, 10.333, 10.691], [5.565, 9.463, 7.353], [1.804, 0.98, 8.477], [0.631, 4.791, 9.562], [3.583, 2.873, 5.698], [0.832, 9.074, 6.359], [8.873, 2.188, 10.59], [8.568, 6.41, 6.919], [2.339, 10.188, 9.346], [7.041, 9.083, 7.915], [3.903, 4.361, 7.995], [0.589, 8.293, 15.223], [1.005, 6.893, 8.032], [4.42, 4.039, 6.48], [9.868, 6.897, 6.03], [7.607, 6.812, 10.594], [6.176, 0.959, 10.871], [9.535, 0.22, 5.351], [8.294, 2.97, 7.98], [0.627, 2.57, 12.326], [4.674, 0.518, 10.544], [8.001, 0.454, 5.884], [0.483, 0.132, 6.086], [3.167, 1.306, 5.906], [6.786, 10.088, 5.146], [8.024, 4.979, 6.297], [1.792, 4.863, 10.726], [6.042, 5.422, 12.041], [6.605, 5.547, 10.53], [7.524, 7.674, 7.161], [7.779, 2.079, 5.705], [0.487, 0.898, 7.532], [7.054, 8.928, 9.494], [8.91, 3.746, 12.657], [7.997, 10.326, 7.413], [5.934, 3.531, 6.687], [3.774, 6.914, 6.117], [7.812, 2.757, 9.492], [1.731, 2.203, 11.207], [0.996, 8.775, 12.154], [7.532, 3.424, 6.629], [4.664, 6.754, 13.778], [3.947, 5.738, 8.868], [5.308, 9.598, 5.756], [4.627, 8.132, 5.405], [0.841, 7.464, 6.508], [4.285, 0.281, 5.339], [6.658, 1.598, 9.462], [6.868, 10.104, 11.527], [8.892, 8.805, 11.685], [8.337, 2.307, 12.15], [4.343, 5.45, 5.652], [10.506, 6.222, 9.121], [6.166, 6.527, 13.213], [7.296, 4.188, 10.04], [2.387, 7.873, 17.172], [2.657, 3.532, 11.048], [2.878, 5.89, 10.089], [8.736, 1.076, 13.134], [1.712, 0.873, 5.274], [10.532, 3.987, 12.936], [6.675, 2.08, 11.984], [4.182, 3.169, 22.194], [7.796, 8.885, 18.586], [0.741, 2.766, 16.64], [9.382, 8.415, 24.149], [9.643, 6.6, 19.884], [10.679, 3.164, 23.777], [2.768, 8.416, 22.676], [5.431, 3.164, 23.778], [6.903, 10.164, 22.386], [7.723, 9.932, 13.437], [9.952, 7.05, 13.304], [9.431, 6.664, 22.191], [1.446, 8.62, 19.032], [9.382, 1.417, 24.148], [10.679, 6.664, 23.776], [10.68, 10.163, 23.778], [8.016, 1.414, 22.673], [10.413, 4.551, 16.446], [2.735, 8.774, 20.582], [4.158, 10.104, 20.11], [0.599, 10.549, 19.364], [9.431, 10.163, 22.191], [4.133, 8.417, 24.152], [5.131, 3.003, 20.202], [2.915, 6.659, 15.275], [4.133, 4.921, 24.153], [2.767, 4.918, 22.677], [6.206, 6.301, 19.947], [4.373, 9.553, 15.855], [1.323, 4.915, 24.199], [4.133, 1.418, 24.151], [9.382, 4.916, 24.149], [1.654, 6.666, 22.388], [4.496, 3.328, 18.332], [9.433, 3.165, 22.19], [6.576, 8.414, 24.197], [3.738, 1.48, 20.415], [6.904, 3.164, 22.388], [9.827, 2.289, 19.109], [5.43, 10.164, 23.778], [2.348, 9.385, 15.54], [6.428, 4.732, 18.404], [6.575, 1.414, 24.199], [8.722, 8.71, 14.682], [1.653, 3.165, 22.389], [1.654, 10.166, 22.389], [8.017, 4.914, 22.673], [6.965, 2.424, 19.787], [2.766, 1.416, 22.677], [7.029, 5.646, 16.362], [1.04, 6.953, 19.918], [8.016, 8.415, 22.674], [4.758, 8.327, 17.688], [1.471, 5.681, 16.91], [6.656, 7.997, 12.563], [4.182, 10.166, 22.193], [5.43, 6.664, 23.777], [6.903, 6.664, 22.386], [4.182, 6.667, 22.193], [5.304, 4.852, 20.785], [0.166, 4.306, 14.481], [1.324, 8.415, 24.201], [4.603, 6.892, 18.98], [9.78, 8.223, 18.593], [8.306, 3.718, 18.929], [6.3, 10.371, 14.666], [8.073, 5.126, 20.436], [1.324, 1.414, 24.201], [9.849, 5.096, 18.589], [6.575, 4.913, 24.199], [7.19, 7.054, 17.903], [5.124, 6.925, 16.136], [2.33, 8.91, 12.448], [0.906, 5.119, 12.086], [6.463, 9.413, 16.864], [4.271, 6.751, 15.072], [2.226, 6.651, 16.475], [5.738, 9.827, 15.765], [7.848, 7.888, 20.363], [8.586, 0.192, 18.916], [3.305, 9.7, 18.34], [9.958, 0.827, 18.706], [5.37, 4.059, 17.633], [9.801, 7.612, 14.78], [2.73, 9.195, 13.685], [5.532, 4.283, 16.319], [10.212, 0.707, 17.157], [9.4, 6.497, 15.734], [0.746, 1.443, 16.507], [5.81, 9.275, 19.325], [7.106, 6.065, 14.415], [3.262, 8.904, 11.43], [1.632, 0.66, 15.83], [8.383, 4.119, 16.816]]}, "run_times": ["melt and quench of 2 cells with the learned potential PET-MAD, 64 runs (166 atoms): 1,981 to 5,864 s each on 4 vCPUs (AMD EPYC, Intel Xeon).", "r²SCAN relaxation, 127 runs (166 atoms): 99 to 917 s each on 16 vCPUs (AMD EPYC, Intel Xeon).", "HSE06 single point, 4 runs (166 atoms): 399 to 1,049 s each on 16 vCPUs (AMD EPYC, Intel Xeon)."]}